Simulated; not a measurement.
{"material": "amorphous SiO₂/largely crystalline HfO₂ with an oxide layer of Tl, at 10.9×10¹⁴ cations/cm²", "family": "thinner and thicker dipole layers between amorphous silica and largely crystalline hafnia", "design": {"dopant": "Tl", "codopant": null, "share": 50, "cations": 12}, "added_cations_1e14_per_cm2": {"Tl": 10.88}, "method": "Learned potentials made this structure. NEP89 quenched the two films, and PET-MAD relaxed them, and then, with every mass set to 25 u, melted the middle of the stack at 5000 K, held it at 3200 K for 4.5 ps, cooled it to 1400 K in 9 ps and then to 100 K, and relaxed it. r²SCAN at 500 eV (PAW, Γ point, dipole correction) then relaxed it for up to 12 steps, towards 0.12 eV/Å. Atoms tagged 0 stayed where the potentials put them, and those tagged 2 moved as one body. The undoped stacks' and crystalline oxides' values were calculated beforehand in the DFT code, with the same PAW files. A threshold shift is the vacuum step of a blank, which is the same stack with a layer of HfO₂, less this stack's. The blank's layer has as many cations as this one. What HSE06 adds to the blank is taken from a blank with eight. No cell was tested for whether bonds still join the silica to the hafnia.", "check_against_measurements": "At this dose the method failed its check. With La, Al and Y, mean shifts from the blank were 0.37 V off, where predicting no shift gives 0.29, though the three came out in the measured order. From the stack with no layer, which wasn't the check's zero, they were 0.20 V off. The measured values were interpolated or scaled from other doses, and the other elements and quantities are unchecked at this one. No measured shift was compared for Tl.", "limits": "There is no silicon channel, gate metal or fixed charge, and the layer was put at the interface by hand. The potentials have no explicit long-range electrostatics. PET-MAD's energies favour large dipoles more than r²SCAN's do, so it probably exaggerates differences between layers. The slab's free faces can set its gap. The melt's height is fixed by an assumed volume for each oxide, which the added thickness mostly repeats.", "note": "This is one small glass. Its step scatters from glass to glass by 0.6 to 1.2 V, depending on the layer, so only the mean of many is a prediction. A state's shares are as the DFT code divides it among the atoms, and another division would give other shares.", "zero_of_the_shifts": "The blank only adds HfO₂ to HfO₂, which should shift nothing, yet its vacuum step lies 0.41 ± 0.05 V from that of the stack with no layer, for an unknown cause. So the zero of these shifts is unsure by about that much, and those from the blank were mostly more negative than the measured ones.", "threshold_shift_of_all_cells_V": {"mean": -1.462, "standard_error": 0.076, "cells": 119, "mean_from_the_stack_with_no_layer": -1.042}, "r2SCAN": {"vacuum_step_hafnia_less_silica_eV": -1.173, "slab_gap_eV": 2.711, "highest_filled_state_shares": {"Si": 0.0, "O": 0.53, "Hf": 0.03, "Tl": 0.43}, "lowest_empty_state_shares": {"Si": 0.01, "O": 0.26, "Hf": 0.02, "Tl": 0.71}, "threshold_shift_V": -0.49, "largest_force_left_eV_per_angstrom": 0.093, "dopants": {"Tl": {"effective_coordination_number": 2.79, "oxygen_bond_angstrom": 2.53, "share_of_its_oxygens_on_Si": 0.6, "share_of_its_oxygens_on_Hf": 0.44}}, "Si_O_Si_bridges": 44, "oxygens_on_one_Si": 8, "O_O_bonds": 0}, "structure_from_the_learned_potentials": {"cell_angstrom": [10.5, 10.5, 31.0], "elements": "Si O O Si O O O O O O O O O O Si O O O O Si O Si O Si O O O Si O O Si O Si Si O O O O O Si O O Si Si Si Si Si O O O O O O Si Si O O O Si Si Si Si O O O O O O Si Si O O O O O Hf O O Hf Hf O O O Hf Hf O Hf O Hf O O Hf O O O O O O O O O O Hf Hf O Hf O Hf Hf Hf O O Hf O O O O O O O O Hf O O O O O O Hf O O Hf O Hf Hf O Hf O Hf Hf Hf O O O Tl Tl O Tl O O O Tl Tl O Tl Tl Tl Tl Tl Tl O Tl", "tags": "011000001100101101111111010100100110011011101011111001101100001100000110122221121212221222111222221221211121111121112211121121211222111122212122111111111111111111", "positions_angstrom": [[5.218, 5.362, 8.243], [6.221, 6.142, 14.553], [8.062, 3.832, 9.528], [4.324, 3.213, 6.354], [1.137, 1.319, 6.169], [6.629, 0.207, 6.372], [0.399, 10.289, 8.324], [4.559, 6.758, 7.684], [2.422, 3.44, 10.549], [5.999, 3.6, 15.406], [2.836, 3.386, 5.712], [2.194, 7.564, 6.899], [0.855, 8.04, 10.149], [7.838, 1.337, 8.489], [1.546, 3.854, 9.278], [9.932, 5.843, 10.35], [4.456, 1.588, 6.482], [8.877, 9.138, 9.731], [6.712, 4.721, 11.771], [7.653, 9.291, 13.564], [5.28, 5.589, 9.835], [4.632, 9.667, 9.672], [4.053, 10.324, 10.973], [5.644, 3.486, 11.617], [0.028, 6.51, 5.751], [9.793, 6.096, 16.135], [10.154, 7.907, 7.905], [0.992, 6.403, 10.289], [5.563, 3.87, 5.478], [4.366, 4.037, 7.776], [7.64, 1.801, 12.705], [4.326, 9.26, 6.531], [7.028, 4.199, 6.179], [9.423, 4.66, 9.313], [1.934, 5.871, 11.542], [3.38, 8.829, 8.896], [7.637, 2.713, 6.388], [7.503, 6.889, 10.483], [6.078, 2.36, 12.713], [1.472, 2.885, 6.448], [5.424, 6.972, 12.18], [6.077, 8.879, 9.955], [7.564, 8.529, 10.482], [0.607, 7.782, 6.581], [2.61, 4.371, 11.892], [0.201, 0.11, 6.702], [7.457, 2.323, 9.752], [4.239, 4.168, 12.061], [7.501, 0.424, 13.581], [4.692, 5.625, 16.664], [7.834, 8.958, 11.999], [1.792, 2.91, 8.04], [9.182, 0.542, 6.391], [6.213, 6.103, 11.066], [6.016, 5.13, 15.844], [9.522, 5.233, 7.801], [5.902, 2.73, 10.17], [0.004, 3.489, 9.656], [10.381, 8.952, 9.137], [7.81, 1.194, 6.887], [5.103, 0.162, 6.924], [3.623, 8.076, 7.47], [1.637, 5.49, 9.05], [8.04, 1.598, 11.11], [5.194, 0.178, 8.531], [0.514, 9.245, 5.867], [6.644, 5.122, 7.474], [0.252, 3.848, 5.975], [9.777, 5.136, 6.213], [5.332, 7.321, 13.791], [1.905, 3.732, 13.16], [8.309, 4.967, 5.492], [4.06, 7.795, 18.287], [5.458, 8.459, 23.698], [5.46, 5.74, 23.513], [1.962, 6.994, 25.095], [1.961, 5.741, 23.513], [7.22, 4.974, 21.762], [9.084, 5.75, 21.343], [5.456, 1.739, 25.087], [7.17, 9.778, 21.86], [3.706, 0.446, 25.451], [0.297, 1.875, 21.578], [7.207, 9.576, 23.984], [0.209, 4.332, 24.001], [1.956, 3.214, 23.705], [3.858, 8.631, 20.142], [7.205, 2.886, 25.521], [8.955, 1.739, 25.089], [8.958, 3.217, 23.708], [0.317, 3.219, 17.729], [0.289, 3.201, 19.72], [9.076, 2.197, 19.745], [7.207, 8.14, 25.517], [1.952, 0.49, 23.5], [8.962, 5.745, 23.519], [8.955, 0.492, 23.5], [1.96, 8.461, 23.697], [0.159, 4.489, 21.802], [0.206, 2.885, 25.522], [5.456, 0.488, 23.499], [5.779, 7.46, 20.397], [3.708, 4.329, 23.994], [0.027, 8.591, 20.166], [1.553, 1.58, 19.455], [5.311, 5.703, 21.38], [3.71, 8.142, 25.516], [1.995, 5.56, 21.392], [5.608, 6.52, 18.267], [1.922, 0.667, 21.261], [8.708, 2.72, 13.443], [5.346, 5.018, 19.507], [5.459, 6.992, 25.096], [3.749, 4.519, 21.912], [3.753, 9.771, 21.875], [7.064, 1.815, 21.331], [7.205, 0.444, 25.456], [3.712, 5.697, 25.468], [8.63, 7.584, 20.729], [5.46, 10.022, 19.782], [1.963, 9.405, 19.922], [3.709, 9.577, 23.98], [3.723, 1.711, 21.058], [0.158, 9.846, 21.823], [7.209, 5.698, 25.474], [8.96, 10.018, 19.787], [8.959, 8.463, 23.706], [10.275, 7.804, 18.322], [8.975, 0.935, 21.336], [5.459, 3.213, 23.702], [0.216, 5.698, 25.477], [1.955, 1.739, 25.088], [9.264, 5.11, 19.4], [5.417, 0.744, 21.457], [7.25, 8.892, 20.029], [3.451, 6.939, 21.109], [0.21, 9.579, 23.982], [0.204, 0.444, 25.457], [8.961, 6.996, 25.102], [8.927, 6.403, 17.844], [7.208, 4.331, 23.999], [7.134, 5.465, 17.027], [3.706, 2.886, 25.517], [0.213, 8.142, 25.515], [0.351, 8.274, 15.498], [7.865, 2.153, 15.811], [7.312, 7.716, 18.246], [3.634, 2.901, 15.057], [3.882, 7.576, 14.353], [6.172, 8.733, 13.999], [8.798, 8.669, 14.452], [0.157, 3.884, 15.425], [3.62, 9.146, 16.098], [1.904, 4.582, 19.683], [0.348, 0.849, 17.48], [8.829, 6.023, 13.558], [2.034, 5.838, 17.477], [3.61, 2.813, 18.784], [7.001, 2.901, 18.979], [4.152, 0.123, 13.111], [0.52, 6.939, 21.146], [0.429, 1.898, 12.25]]}, "structure_after_r2SCAN": {"cell_angstrom": [10.5, 10.5, 31.0], "elements": "Si O O Si O O O O O O O O O O Si O O O O Si O Si O Si O O O Si O O Si O Si Si O O O O O Si O O Si Si Si Si Si O O O O O O Si Si O O O Si Si Si Si O O O O O O Si Si O O O O O Hf O O Hf Hf O O O Hf Hf O Hf O Hf O O Hf O O O O O O O O O O Hf Hf O Hf O Hf Hf Hf O O Hf O O O O O O O O Hf O O O O O O Hf O O Hf O Hf Hf O Hf O Hf Hf Hf O O O Tl Tl O Tl O O O Tl Tl O Tl Tl Tl Tl Tl Tl O Tl", "tags": "011000001100101101111111010100100110011011101011111001101100001100000110122221121212221222111222221221211121111121112211121121211222111122212122111111111111111111", "positions_angstrom": [[5.218, 5.362, 8.243], [6.062, 6.374, 14.592], [8.048, 3.846, 9.522], [4.324, 3.213, 6.354], [1.137, 1.319, 6.169], [6.629, 0.207, 6.372], [0.399, 10.289, 8.324], [4.559, 6.758, 7.684], [2.382, 3.431, 10.57], [5.794, 3.836, 15.379], [2.836, 3.386, 5.712], [2.194, 7.564, 6.899], [0.858, 8.042, 10.144], [7.838, 1.337, 8.489], [1.528, 3.844, 9.284], [9.933, 5.845, 10.351], [4.456, 1.588, 6.482], [8.88, 9.133, 9.737], [6.688, 4.746, 11.787], [7.58, 9.336, 13.559], [5.268, 5.58, 9.832], [4.625, 9.679, 9.678], [4.03, 10.334, 10.971], [5.646, 3.489, 11.628], [0.028, 6.51, 5.751], [9.585, 6.17, 16.249], [10.154, 7.907, 7.905], [0.993, 6.402, 10.28], [5.563, 3.87, 5.478], [4.366, 4.037, 7.776], [7.663, 1.845, 12.701], [4.326, 9.26, 6.531], [7.028, 4.199, 6.179], [9.416, 4.665, 9.314], [1.951, 5.882, 11.521], [3.38, 8.829, 8.896], [7.637, 2.713, 6.388], [7.476, 6.898, 10.473], [6.09, 2.365, 12.722], [1.472, 2.885, 6.448], [5.367, 6.999, 12.136], [6.082, 8.925, 9.996], [7.566, 8.536, 10.502], [0.607, 7.782, 6.581], [2.606, 4.382, 11.893], [0.201, 0.11, 6.702], [7.464, 2.331, 9.754], [4.23, 4.154, 12.046], [7.607, 0.468, 13.572], [4.464, 5.849, 16.668], [7.882, 8.921, 12.027], [1.792, 2.91, 8.04], [9.182, 0.542, 6.391], [6.187, 6.116, 11.062], [5.797, 5.357, 15.863], [9.522, 5.233, 7.801], [5.91, 2.732, 10.181], [-0.015, 3.481, 9.64], [10.381, 8.952, 9.137], [7.81, 1.194, 6.887], [5.103, 0.162, 6.924], [3.623, 8.076, 7.47], [1.624, 5.479, 9.044], [8.063, 1.623, 11.112], [5.194, 0.178, 8.531], [0.514, 9.245, 5.867], [6.644, 5.122, 7.474], [0.252, 3.848, 5.975], [9.777, 5.136, 6.213], [5.2, 7.477, 13.706], [1.912, 3.784, 13.188], [8.309, 4.967, 5.492], [3.807, 7.939, 18.365], [5.206, 8.636, 23.78], [5.207, 5.918, 23.596], [1.709, 7.172, 25.178], [1.708, 5.918, 23.596], [6.969, 5.154, 21.844], [8.83, 5.928, 21.421], [5.204, 1.916, 25.169], [6.919, 9.949, 21.939], [3.454, 0.624, 25.534], [0.065, 2.031, 21.664], [6.955, 9.754, 24.066], [-0.044, 4.509, 24.084], [1.703, 3.392, 23.787], [3.614, 8.793, 20.214], [6.952, 3.064, 25.604], [8.703, 1.917, 25.172], [8.705, 3.395, 23.791], [0.097, 3.377, 17.854], [0.059, 3.351, 19.863], [8.808, 2.43, 19.9], [6.955, 8.318, 25.6], [1.699, 0.668, 23.583], [8.71, 5.923, 23.602], [8.702, 0.67, 23.583], [1.708, 8.639, 23.78], [-0.093, 4.654, 21.876], [-0.047, 3.063, 25.605], [5.204, 0.666, 23.582], [5.526, 7.628, 20.475], [3.455, 4.506, 24.076], [-0.23, 8.764, 20.248], [1.307, 1.721, 19.544], [5.061, 5.871, 21.454], [3.457, 8.32, 25.599], [1.749, 5.739, 21.486], [5.372, 6.685, 18.33], [1.684, 0.806, 21.349], [8.676, 2.827, 13.441], [5.102, 5.189, 19.57], [5.206, 7.17, 25.179], [3.501, 4.7, 21.996], [3.506, 9.93, 21.952], [6.797, 1.984, 21.425], [6.952, 0.622, 25.539], [3.459, 5.875, 25.551], [8.377, 7.768, 20.836], [5.215, 10.186, 19.856], [1.712, 9.554, 20.009], [3.456, 9.755, 24.062], [3.467, 1.877, 21.162], [-0.1, 10.009, 21.904], [6.957, 5.875, 25.556], [8.704, 10.206, 19.862], [8.707, 8.641, 23.788], [10.028, 7.968, 18.393], [8.715, 1.101, 21.431], [5.206, 3.391, 23.785], [-0.036, 5.876, 25.559], [1.702, 1.916, 25.171], [8.993, 5.293, 19.478], [5.162, 0.905, 21.54], [7.002, 9.064, 20.107], [3.198, 7.109, 21.184], [-0.043, 9.757, 24.064], [-0.049, 0.622, 25.54], [8.709, 7.174, 25.184], [8.68, 6.561, 17.926], [6.955, 4.509, 24.081], [6.898, 5.653, 17.069], [3.453, 3.064, 25.6], [-0.04, 8.32, 25.598], [0.109, 8.374, 15.634], [7.687, 2.417, 15.794], [7.069, 7.882, 18.338], [3.484, 3.029, 15.117], [3.727, 7.76, 14.191], [6.019, 8.91, 13.846], [8.578, 8.634, 14.565], [0.072, 4.027, 15.595], [3.361, 9.146, 16.08], [1.668, 4.736, 19.79], [0.249, 1.028, 17.515], [8.704, 6.029, 13.613], [1.811, 6.016, 17.624], [3.367, 2.996, 18.877], [6.752, 3.027, 19.052], [3.958, 0.184, 13.103], [0.264, 7.104, 21.206], [0.414, 1.933, 12.42]]}, "run_times": ["melt and quench of 2 cells with the learned potential PET-MAD, 64 runs (162 atoms): 2,665 to 5,609 s each on 4 vCPUs (AMD EPYC, Intel Xeon).", "r²SCAN relaxation, 119 runs (162 atoms): 107 to 829 s each on 16 vCPUs (AMD EPYC, Intel Xeon).", "HSE06 single point, 4 runs (162 atoms): 426 to 900 s each on 16 vCPUs (AMD EPYC, Intel Xeon)."]}